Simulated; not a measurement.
{"formula": "Ca3Al2TiO8", "space_group": "P2_1", "property": "relaxed structure and formation energy", "method": {"name": "r²SCAN", "program": "dft", "known_error": "On oxides and halides in our tests, it missed measured formation enthalpies by 0.07 eV per atom and volumes by 1% on average. Its competing phases and elements may have used any of our builds. Put on one zero, their energies agreed within 0.13 meV per atom in nine of ten, but about one magnetic run in fifty ended in another state."}, "notes": ["A learned potential took the relaxation's first steps, and DFT finished it. No distortion of lower symmetry was looked for, except any that an order of spins or orbitals brings, so the crystal may be unstable against one.", "The hull is built from a list of measured and predicted phases of these elements, in the same method. Most of those were relaxed by a learned potential and then loosely by DFT, which in a few left the potential's cell as it was.", "In our tests the cohesive energies of 22 transition metals missed by 0.4 eV per atom on average, and a compound carries its elements' errors in proportion.", "A label such as Ca1 counts that element's sites, in the structure's order.", "The formation energy is relative to fcc Ca, fcc Al, ω-Ti (lower in r²SCAN than its usual form) and O₂ molecules.", "Our list of phases has no other structure of this formula, so none was compared.", "In a wide-gap oxide of Ti, V, Nb, Ta, Mo or W, the gap in r²SCAN is typically 0 to 15% below the measured edge of absorption, by our tests."], "structure": {"cell": {"a": 5.45, "b": 5.316, "c": 10.895, "beta": 90.22}, "sites": [["Ca", "2a", 0.2199, 0, 0.1863], ["Ca", "2a", 0.2231, 0.9976, 0.8121], ["Ca", "2a", 0.2353, 0.9877, 0.5005], ["Al", "2a", 0.2563, 0.4907, 0.6747], ["Al", "2a", 0.3246, 0.5387, 0.9977], ["Ti", "2a", 0.2635, 0.4908, 0.3354], ["O", "2a", 0.0044, 0.7366, 0.6545], ["O", "2a", 0.0055, 0.2424, 0.6549], ["O", "2a", 0.1797, 0.4706, 0.136], ["O", "2a", 0.1909, 0.4778, 0.8548], ["O", "2a", 0.3163, 0.4895, 0.5028], ["O", "2a", 0.3925, 0.8693, 0.0002], ["O", "2a", 0.495, 0.7407, 0.6966], ["O", "2a", 0.4967, 0.7466, 0.3029]], "relaxed_in": "r²SCAN", "before_relaxation": {"source": "a guess, made by putting other elements into another crystal's structure, and relaxing or resizing it with learned potentials", "space_group": "P2_1", "cell": {"a": 5.442, "b": 5.32, "c": 10.912, "beta": 90.26}, "sites": [["Ca", "2a", 0.2211, 0, 0.1863], ["Ca", "2a", 0.2244, 0.9986, 0.8123], ["Ca", "2a", 0.2373, 0.9873, 0.5007], ["Al", "2a", 0.2558, 0.4908, 0.6746], ["Al", "2a", 0.3238, 0.5388, 0.9978], ["Ti", "2a", 0.2621, 0.4908, 0.3354], ["O", "2a", 0.0037, 0.7364, 0.6549], ["O", "2a", 0.0052, 0.242, 0.6551], ["O", "2a", 0.1805, 0.4722, 0.1367], ["O", "2a", 0.1905, 0.4781, 0.8549], ["O", "2a", 0.3151, 0.4898, 0.5027], ["O", "2a", 0.3931, 0.8689, 0.0002], ["O", "2a", 0.4953, 0.7406, 0.6962], ["O", "2a", 0.4972, 0.746, 0.3034]]}}, "values": {"formation_energy_eV_per_atom": -3.364, "energy_above_hull_meV_per_atom": 0, "cohesive_energy_eV_per_atom": 6.28, "band_gap_eV": 3.56, "gap_is_direct": true, "least_direct_gap_eV": 3.56, "density_g_per_cm3": 3.68, "volume_Å3_per_atom": 11.27, "magnetic_order": "none", "dimensions_of_bonding": 3, "is_polar": true, "nearest_neighbours_Å": {"Al–O": 1.74, "Ti–O": 1.85, "Ca–O": 2.27}, "neighbours": {"Ca1 and Ca2": "8 O at 2.27 to 2.88 Å [1 more O at 3.25 to 3.30 Å]", "Ca3": "12 O at 2.44 to 3.01 Å [distorted CaO₁₂ cuboctahedron]", "Al1": "6 O at 1.87 to 2.00 Å [AlO₆ octahedron]", "Al2": "4 O at 1.74 to 1.80 Å [AlO₄ tetrahedron, angles 106 to 123°]", "Ti": "6 O at 1.85 to 2.22 Å [TiO₆ octahedron, uneven bonds, angles 83 to 95°]", "O1 and O2": "1 Al at 1.91 Å, 1 Ti at 1.99 Å (Al–O–Ti 170°) and 4 Ca at 2.45 to 2.53 Å", "O3": "1 Al at 1.74 Å, 1 Ti at 2.22 Å and 3 Ca (1 at 2.27, 1 at 2.57 and 1 at 2.88 Å)", "O4": "2 Al at 1.75 and 2.00 Å (143° apart) and 3 Ca (1 at 2.28, 1 at 2.60 and 1 at 2.81 Å)", "O5": "1 Ti at 1.85 Å, 1 Al at 1.90 Å (Ti–O–Al 161°) and 4 Ca at 2.44 to 3.01 Å", "O6": "2 Al at 1.79 and 1.80 Å (132° apart) and 2 Ca at 2.34 and 2.35 Å", "O7 and O8": "1 Al at 1.87 to 1.89 Å, 1 Ti at 1.90 Å (Al–O–Ti 162°) and 4 Ca (2 at 2.38 to 2.39 and 2 at 2.88 to 2.93 Å)"}, "shortest_distances_of_other_pairs_Å": {"Ca–Al": 3.01, "Ca–Ti": 3.08, "Al–Al": 3.27, "Ca–Ca": 3.4, "Al–Ti": 3.7}, "lowest_mixture_of_other_formulas": [{"formula": "Ca2Al2O5", "space_group": "Ima2", "share_of_atoms": 0.643, "formation_energy_eV_per_atom": -3.308, "structure_is_from": "the Materials Project"}, {"formula": "CaTiO3", "space_group": "Pnma", "share_of_atoms": 0.357, "formation_energy_eV_per_atom": -3.447, "structure_is_from": "the Materials Project"}], "energy_above_that_mixture_meV_per_atom": -6}, "notes_on_the_results": {"notes": ["Through its 8 O, Ca1 shares faces with 3 Ca, 1 Al and 2 Ti, edges with 2 Al, and corners with 9 Ca and 3 Al. Through its 8 O, Ca2 shares faces with 3 Ca, 2 Al and 1 Ti, edges with 1 Al and 1 Ti, and corners with 9 Ca and 3 Al. Through its 12 O, Ca3 shares faces with 6 Ca, 4 Al and 4 Ti, and corners with 12 Ca. Through its 6 O, Al1 shares faces with 7 Ca, an edge with 1 Ca, and corners with 1 Al (Al–O–Al 143°) and 5 Ti. Through its 4 O, Al2 shares edges with 2 Ca, and corners with 6 Ca, 3 Al (Al–O–Al 132 to 143°) and 1 Ti. Through its 6 O, Ti shares faces with 7 Ca, an edge with 1 Ca, and corners with 6 Al.", "The relaxed crystal is itself among the listed phases, one built by analogy with a form of Ca₃Fe₂TiO₈.", "No moments survive from a start with parallel spins.", "The band gap is direct, at the zone-boundary point k = (0, 0, 0.5). Here k is in the reciprocal axes of the conventional cell."]}, "run_times": {"relaxation_and_ground_state": ["The learned potential PET-MAD, first guess at the structure, which DFT may not use (28 atoms): 15 s on 4 vCPUs (AMD EPYC).", "r²SCAN single point, 2 runs (28 atoms): 14 s (36 k-points, spin-polarised) and 16 s (120 k-points) on 16 vCPUs (AMD EPYC).", "r²SCAN relaxation (28 atoms, 36 k-points, 5 steps): 13 s on 16 vCPUs (AMD EPYC).", "r²SCAN single point with band energies, 2 runs (28 atoms, 36 k-points): 11 s (bands at 12 k-points) and 21 s (bands at 72 k-points) on 16 vCPUs (AMD EPYC).", "Together these used 21 vCPU-minutes."]}}